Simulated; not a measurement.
{"formula": "AgRhSe2", "space_group": "P6_3/mmc", "property": "band gap", "method": {"name": "HSE06, without phonons or spin–orbit coupling, but for the values that name the coupling", "program": "dft", "known_error": "In our tests on 13 compounds of Ru, Rh or Os without moments, to which it gave under 2.3 eV, HSE06's gap was always wider than the measured one, by 0.35 eV on average."}, "notes": ["HSE06's band edges were sought on its k-mesh, at points where the ground state's bands lie at or near their edges, and where its own levels pointed to a narrower gap. So a place that symmetry doesn't fix is usually taken from those bands, and is only rough.", "Coordinates of k are in the reciprocal axes of the conventional cell."], "values": {"band_gap_eV": 0.88, "gap_type": "indirect", "valence_top_at": "Γ", "conduction_bottom_at": "near k = (0.31, 0, 0)", "least_direct_gap_eV": 1.45, "least_direct_gap_at": "near k = (0.27, 0, 0)", "band_gap_with_spin_orbit_eV": 0.78}, "structure": {"cell": {"a": 3.704, "c": 15.034}, "sites": [["Ag", "2c", "1/3", "2/3", 0.25], ["Rh", "2a", 0, 0, 0], ["Se", "4f", "1/3", "2/3", 0.0842]], "relaxed_in": "r²SCAN", "starting_structure": "a calculated one from the Alexandria database"}, "ground_state": {"method": "r²SCAN", "program": "dft", "energy_above_hull_meV_per_atom": 32, "band_gap_eV": 0.41, "magnetic_order": "none"}, "notes_on_the_results": {"notes": ["The gap with spin–orbit coupling is HSE06's, less the 0.10 eV that the coupling takes from the gap in r²SCAN on this structure."]}, "run_times": {"this_property": ["HSE06 single point with band energies (8 atoms, 128 k-points, bands at 3 k-points): 31 s on 16 vCPUs (AMD EPYC).", "HSE06 single point (8 atoms, 128 k-points): 23 s on 16 vCPUs (AMD EPYC).", "r²SCAN+SOC single point with band energies (8 atoms, 128 k-points, with a search for the band edges over many further k-points): 11 s on 16 vCPUs (AMD EPYC).", "Together these used 17 vCPU-minutes.", "Of these, the runs added for a study of the band edges with spin–orbit coupling (methods run: r²SCAN+SOC) used 2.9 vCPU-minutes.", "A calculation may also rest on runs that weren't added for it."]}}